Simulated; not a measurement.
{"formula": "CsHS2O7", "space_group": "P-1", "property": "Seebeck coefficient against doping and temperature", "of": {"carriers": "holes"}, "method": {"name": "Boltzmann equation at a constant relaxation time, on HSE06's bands with spin–orbit coupling, as our own script fitted them to its levels and r²SCAN's", "program": "The DFT code and BoltzTraP2 26.3.1", "known_error": "In our only tests with gaps over 1 eV in r²SCAN, on three oxides and TiCoSb, whose gaps reach 2.2 eV, it fell short of all 14 measured coefficients, typically by a third. Our checks add no k-points between the lines that a note describes, so a value can occasionally be off by several times what they show, above all where many bands cross near an edge, as in a supercell."}, "notes": ["Each mass is that of one parabolic band with as many holes and the same conductivity or Seebeck coefficient.", "While one sign of carrier conducts, the coefficient depends on how the relaxation time changes with energy, and not on its length. The second set of values has scattering in proportion to the density of states, which in doped crystals missed measurements by more, nearly always falling short, and sometimes had the wrong sign.", "The highest power factor is sought among the dopings of 10¹⁷ to 10²¹ per cm³ that give the coefficient the carriers' own sign, and leave the Fermi level within 0.5 eV of the gap.", "Doping only moves the Fermi level in the static crystal's bands, which is crude at 10²¹ per cm³. Phonon drag and polarons are left out, and whether the crystal can be so doped or so heated isn't calculated.", "The remaining notes are on the crystal's structure and ground state.", "The gap in r²SCAN is typically 20 to 30% too narrow, by our tests."], "caution": "Some of these results are doubtful; see the notes after them.", "structure": {"cell": {"a": 5.422, "b": 7.992, "c": 8.808, "alpha": 93.66, "beta": 103.41, "gamma": 106.1}, "sites": [["Cs", "2i", 0.202, 0.3117, 0.1364], ["H", "2i", 0.1856, 0.8902, 0.3453], ["S", "2i", 0.1506, 0.3056, 0.6175], ["S", "2i", 0.482, 0.1383, 0.8208], ["O", "2i", 0.1001, 0.8534, 0.4339], ["O", "2i", 0.157, 0.4047, 0.7606], ["O", "2i", 0.1847, 0.3893, 0.4831], ["O", "2i", 0.2399, 0.0318, 0.849], ["O", "2i", 0.3524, 0.9589, 0.2282], ["O", "2i", 0.3731, 0.7085, 0.0641], ["O", "2i", 0.3903, 0.2202, 0.6521]], "relaxed_in": "r²SCAN", "starting_structure": "a calculated one from the Materials Project"}, "values": {"net_doping_per_cm3": [1e+18, 1e+19, 1e+20, 1e+21], "seebeck_coefficient_microvolt_per_K": {"300 K": [744, 546, 347, 147], "600 K": [782, 584, 385, 183], "900 K": [795, 596, 397, 193]}, "seebeck_coefficient_with_scattering_by_density_of_states_microvolt_per_K": {"300 K": [734, 536, 337, 128], "600 K": [771, 573, 374, 171], "900 K": [788, 589, 390, 187]}, "seebeck_coefficient_by_axis_microvolt_per_K": {"best conducting": {"300 K": [744, 546, 347, 146], "600 K": [782, 583, 384, 182], "900 K": [794, 595, 396, 193]}, "second": {"300 K": [779, 581, 388, 221], "600 K": [821, 623, 424, 220], "900 K": [819, 620, 421, 216]}, "third": {"300 K": [null, null, null, null], "600 K": [null, null, null, null], "900 K": [null, null, null, null]}}, "conductivity_over_relaxation_time_1e18_per_ohm_m_s": {"300 K": [0.0022, 0.022, 0.22, 1.9], "600 K": [0.0013, 0.013, 0.13, 1.2], "900 K": [0.00092, 0.0092, 0.091, 0.83]}, "conductivity_over_relaxation_time_by_axis_1e18_per_ohm_m_s": {"best conducting": {"300 K": [0.0065, 0.065, 0.64, 5.6], "600 K": [0.0038, 0.038, 0.38, 3.4], "900 K": [0.0026, 0.026, 0.26, 2.4]}, "second": {"300 K": [0.00016, 0.0016, 0.015, 0.15], "600 K": [0.00014, 0.0014, 0.014, 0.13], "900 K": [0.00011, 0.0011, 0.011, 0.1]}, "third": {"300 K": [null, null, null, null], "600 K": [null, null, null, null], "900 K": [null, null, null, null]}}, "fermi_level_below_the_valence_band_top_eV": {"300 K": [-0.18, -0.12, -0.06, 0.01], "600 K": [-0.4, -0.29, -0.17, -0.04], "900 K": [-0.64, -0.46, -0.28, -0.09]}, "conductivity_mass_in_electron_masses": {"300 K": [13, 13, 13, 14], "600 K": [21, 21, 21, 24], "900 K": [31, 31, 31, 34]}, "seebeck_mass_in_electron_masses": {"300 K": [7.0, 7.0, 6.9, 5.9], "600 K": [4.7, 4.7, 4.6, 4.1], "900 K": [3.4, 3.4, 3.4, 3.0]}, "highest_power_factor_over_relaxation_time_1e10_W_per_m_K2_s": {"300 K": 4.5, "600 K": 4.0, "900 K": 3.1}, "doping_at_that_power_factor_per_cm3": {"300 K": 6e+20, "600 K": 8e+20, "900 K": 9e+20}, "seebeck_coefficient_at_that_power_factor_microvolt_per_K": {"300 K": 194, "600 K": 200, "900 K": 204}, "gap_of_these_bands_eV": 7.49}, "ground_state": {"method": "r²SCAN", "program": "dft", "energy_above_hull_meV_per_atom": 0, "magnetic_order": "none"}, "notes_on_the_results": {"notes": ["The holes are so heavy that they may hop rather than move in bands, which the calculation assumes.", "The bands are r²SCAN's, corrected by a fit to HSE06's own levels at 37 k-points. Near the edges the fit misses a point that is left out of it by about 1 meV, on average.", "The bands have a gap of 7.49 eV, against a gap of 6.31 eV in r²SCAN with spin–orbit coupling.", "Within 0.3 eV of their top, the valence bands have maxima at Γ (one valley) and at the zone-boundary point k = (0, 0.5, −0.5) (one valley, 0.06 eV lower). Here k is in the reciprocal axes of the conventional cell. Valleys with a barrier of under 15 meV between them count as one. Where two bands cross, the interpolation can make the crossing look like a valley.", "The sums count the calculated bands' states within 1.2 eV of the band edges, with BoltzTraP2's limit on the Fermi function's argument (fd._FD_XMAX) set to 60. For the second set, our script finds the mean squared velocity at each energy in bins of 0.005 meV, on up to eight randomly shifted k-meshes.", "BoltzTraP2 interpolated the bands from 1,314 k-points that symmetry leaves distinct, and misses further points near the edges by about 1 meV. The crystal's lattice planes lie up to 8.5 Å apart, so each k-point near a band edge was put on a line of 16 across the zone, at right angles to those planes. As a check, the sums were repeated with lines of half as many, and with a Fourier series that is smoother from one line to the next, each time with other random shifts. That changes the given tables of Seebeck coefficients and conductivities by 1% or less, with a coefficient's size taken as at least 86 μV/K and at most 500. The values along an axis are null wherever it conducts under 2% as well as the best, since the fit's errors of a few meV can exceed the bands' own dispersion along it.", "The values without an axis are for grains of all orientations side by side. In so low a symmetry the axes are the conductivity's principal ones, which are found anew at each doping and temperature. It can conduct under 5% as well along the second and along the third as it does at best, so the coefficient there is of little use."]}, "run_times": {"this_property": ["r²SCAN+SOC single point with band energies, 4 runs (22 atoms, 32 k-points): from 34 s (bands at 7 k-points) to 1.9 min (bands at 99 k-points) on 16 vCPUs (Intel Xeon), summing to 5.2 min.", "Gaussian-process model of a hybrid's correction to the bands, 3 runs: 1 s each on 4 vCPUs (AMD EPYC), summing to 3 s.", "HSE06+SOC single point with band energies, 2 runs (22 atoms, 12 k-points, light settings): 2.6 min (bands at 12 k-points) and 4.2 min (bands at 18 k-points) on 16 vCPUs (Intel Xeon).", "r²SCAN+SOC single point with band energies, 10 runs (22 atoms, 32 k-points, bands at 112 k-points): 46 s to 3.8 min each on 16 vCPUs (Intel Xeon), summing to 21 min.", "BoltzTraP2, band interpolation and Boltzmann transport, 3 runs (22 atoms, 12 bands): from 31 s to 35 s (both of those: 1,314 irreducible k-points) on 4 vCPUs (AMD EPYC), summing to 99 s.", "BoltzTraP2, band interpolation and search for valleys (22 atoms, 12 bands, 200 irreducible k-points): 5 s on 4 vCPUs (AMD EPYC).", "Together these used 8.8 vCPU-hours."]}}